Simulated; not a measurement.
{"title": "AsH₃(g) → AsH₂* + H*, at the two atoms of one dimer (bare Si and bare Si) on Si(001)-2×1, with one Ge atom in the nearest like top site that isn't bonded to the site", "sort": "dissociative adsorption", "process": "epitaxy on Si from the vapour, or its doping, pretreatment or contamination", "equation": "AsH₃(g) → AsH₂* + H*", "surface": "Si(001)-2×1, with one Ge atom in the nearest like top site that isn't bonded to the site: rows of dimers, eight to a cell. It is clean. The site is the two atoms of one dimer (Si and Si), which are bare. In the equation, * marks a group on the surface.", "molecules": ["arsine"], "series": [{"series": "dissociative adsorption, as a guest atom changes (reaction: AsH₃(g) → AsH₂* + H*; crystal: Si; face: (001)-2×1; cover of the other sites: none; at the two atoms of one dimer (bare Si and bare Si))", "what_changes": "a guest atom", "here": "with one Ge atom in the nearest like top site that isn't bonded to the site"}, {"series": "dissociative adsorption, as the reaction changes (crystal: Si; face: (001)-2×1; cover of the other sites: none; a guest atom: with one Ge atom in the nearest like top site that isn't bonded to the site; at the two atoms of one dimer (bare Si and bare Si))", "what_changes": "the reaction", "here": "AsH₃(g) → AsH₂* + H*"}], "method": {"slab": "The slab has 7 atomic layers, and was built at the bulk's r²SCAN+rVV10 lattice constants. Its lowest two layers are held, as is the underside's ending of H. The top's reconstruction and cover were chosen, and weren't tested against others. For this record DFT relaxed all but the 64 held atoms of the slab's 144 (GeSi₁₁₁H₃₂), in a periodic cell of 15.37 by 15.37 Å at 90° (2.36 nm²) that is 25 Å high.", "dft": "Plane-wave PAW DFT in our DFT code, with a cutoff of 510 eV (around which the plane waves fade out), the single k-point (0.25, 0.25), Gaussian smearing of 0.02 eV and a dipole correction. Each gas is one molecule in a box, at the same cutoff. Structures were converged on r²SCAN+rVV10's own forces, to 0.03 eV/Å unless a doubt says otherwise, by our optimiser, in which a learned potential only chooses the next point. Each energy is then a single point with a search for lower electronic states, magnetic ones included. The values in HSE06-D3(BJ), rev-vdW-DF2 and RPBE are such single points on r²SCAN+rVV10's structures, and not those methods' own minima or saddles. RPBE has no dispersion term, so can put a state that dispersion binds, as it does a large adsorbed molecule, far too high.", "search": "Paths were searched with the potential PET-MAD (PET-MAD-S 1.6, learned from r²SCAN without spin), with D3(BJ) added. From 2 choices of reacting atoms it relaxed 212 poses with the bonds half made, tried to climb from 22 of them to saddles, and drove the bonds from 20 other starts, and found 31 paths, repeats included. Some of those tries were on this slab with its other bare atoms of group IV capped by H, since the potential can let them catch the fragments. A saddle from there was only a first guess on the bare slab. 3 of the lowest paths were then tried in DFT. The record gives one that runs downhill from the gas if there is one, and otherwise the lowest, preferring those without side reactions. Each saddle has a negative curvature in DFT, and was followed down on both sides. A lower path, or another reaction altogether, may exist. Any barrier between the gas and the path's start wasn't searched for in DFT.", "zero_point_terms": "They are harmonic, from the vibrations of 10 atoms at and around the reacting bonds, with all the others held. Each is for r²SCAN+rVV10's own states, and needn't suit a method whose value is between others.", "warnings": "The optimiser's points go through the program's interface for dynamics, which can warn of a trajectory's energy whenever the search jumps to an unrelated structure. A real change of electronic state at a given structure shows against its single point, and is then listed as a doubt."}, "known_errors": ["This sort of step missed our check against measurements. Against 3 measured activation energies of hydrides' and HCl's sticking on Si(001) and Ge(001), with zero-point terms added and the lowest of our mechanisms for each, r²SCAN+rVV10 was off by 0.33 eV on average (98% of their mean size), and too low in each. On the same structures the error was 0.26 eV (77%) in HSE06-D3(BJ), 0.21 eV (62%) in rev-vdW-DF2, 0.19 eV (57%) in RPBE. An apparent activation energy of sticking is only a rough measure of the saddle's energy from the gas.", "In 94 random steps of this kind, a second search with two to four times the tries found a path more than 0.1 eV lower, or one with no barrier, in 6, where barriers averaged 1.0 eV. Six slower ones hadn't ended, and neither search can find a mechanism that wasn't among its routes.", "On our structures, mostly of non-metals, VASP's single points repeated 133 of r²SCAN+rVV10's barriers to 0.008 eV on average (1% of their mean size), and 159 reaction energies to 0.012 eV (1%). A finer k-mesh moved such values by under 0.01 eV on average (under 1%), and by 0.17 eV at most.", "Energies are electronic ones, extrapolated to no smearing, with no zero-point, thermal or entropy terms and no spin–orbit coupling. They hold for this slab and coverage, and the slab's size wasn't varied for this case."], "reacting_bonds": {"site_and_mechanism": "AsH₂ goes to a surface Si atom and H to the other", "bonds_to_form": ["As145–Si11", "H146–Si12"], "bonds_to_break": ["As145–H146"]}, "outcome": "One saddle was found on the path.", "values": [{"quantity": "barrier", "definition": "The energy of the saddle less that of the path's start.", "eV": {"r²SCAN+rVV10": 0.58, "HSE06-D3(BJ)": 0.64, "rev-vdW-DF2": 0.55, "RPBE": 0.53}, "agreement": "The slab's 3 methods with dispersion span 0.09 eV, or 16% of r²SCAN+rVV10's value.", "zero_point_term_to_add_eV": {"r²SCAN+rVV10": -0.08}}, {"quantity": "saddle's energy from the gas", "definition": "The energy of the saddle less that of the reactants apart. It's negative where the saddle lies below the gas's level.", "eV": {"r²SCAN+rVV10": -0.41, "HSE06-D3(BJ)": -0.53, "rev-vdW-DF2": -0.27, "RPBE": 0.14}, "agreement": "The slab's 3 methods with dispersion agree on the sign, and span 0.26 eV, or 63% of r²SCAN+rVV10's value. RPBE, without dispersion, has the opposite sign to r²SCAN+rVV10.", "zero_point_term_to_add_eV": {"r²SCAN+rVV10": -0.01}}, {"quantity": "reverse barrier", "definition": "The energy of the saddle less that of the path's end.", "eV": {"r²SCAN+rVV10": 2.09, "HSE06-D3(BJ)": 2.05, "rev-vdW-DF2": 1.99, "RPBE": 1.98}, "agreement": "The slab's 3 methods with dispersion span 0.10 eV, or 5% of r²SCAN+rVV10's value.", "zero_point_term_to_add_eV": {"r²SCAN+rVV10": -0.08}}, {"quantity": "adsorption energy", "definition": "The energy of the path's start less that of the reactants apart. It's negative where the gas binds. In that state Si11–As145 formed already, though none of the step's bonds has parted. Only places near the reacting sites were searched.", "eV": {"r²SCAN+rVV10": -0.99, "HSE06-D3(BJ)": -1.17, "rev-vdW-DF2": -0.83, "RPBE": -0.39}, "agreement": "The slab's 3 methods with dispersion agree on the sign, and span 0.34 eV, or 34% of r²SCAN+rVV10's value. RPBE, without dispersion, has the same sign as r²SCAN+rVV10.", "zero_point_term_to_add_eV": {"r²SCAN+rVV10": 0.07}}, {"quantity": "reaction energy", "definition": "The energy of the path's end less that of the reactants apart. It's negative where the step releases energy. The product is the minimum in which this path ends, and may not be the lowest.", "eV": {"r²SCAN+rVV10": -2.5, "HSE06-D3(BJ)": -2.58, "rev-vdW-DF2": -2.26, "RPBE": -1.84}, "agreement": "The slab's 3 methods with dispersion agree on the sign, and span 0.32 eV, or 13% of r²SCAN+rVV10's value. RPBE, without dispersion, has the same sign as r²SCAN+rVV10.", "zero_point_term_to_add_eV": {"r²SCAN+rVV10": 0.07}}], "rate_constants": {"about": "log₁₀ of rates in s⁻¹ over one saddle at one site, by harmonic transition-state theory. Each takes its method's energies, and r²SCAN+rVV10's quantum vibrations of the atoms that the zero-point terms cover, with those under 50 cm⁻¹ raised to that. The spread is that of the methods with dispersion. It isn't the whole error, since tunnelling, other paths, anharmonic motion and the other atoms' entropy are left out. None is given where a barrier is too low for the theory, or from a molecule that the method binds by under 3kT. They haven't been checked against measurements, and aren't rates of growth or etching.", "tables": [{"of": "From the gas over the saddle. It's for a free site and an ideal gas at 1 Torr, and holds while adsorbed molecules mostly desorb again. None is given where they would mostly fill the site.", "rates": [{"celsius": 400, "log10_per_second": {"r²SCAN+rVV10": null, "HSE06-D3(BJ)": null, "rev-vdW-DF2": 4.1, "RPBE": 1.0}}, {"celsius": 600, "log10_per_second": {"r²SCAN+rVV10": 4.5, "HSE06-D3(BJ)": null, "rev-vdW-DF2": 3.7, "RPBE": 1.4}}, {"celsius": 800, "log10_per_second": {"r²SCAN+rVV10": 4.2, "HSE06-D3(BJ)": null, "rev-vdW-DF2": 3.6, "RPBE": 1.6}}, {"celsius": 1000, "log10_per_second": {"r²SCAN+rVV10": 4.0, "HSE06-D3(BJ)": 4.5, "rev-vdW-DF2": 3.5, "RPBE": 1.9}, "spread_in_decades": 1.0}]}, {"of": "From the path's start over the saddle. The molecule can desorb instead, so this doesn't rank gases by how readily they react.", "rates": [{"celsius": 400, "log10_per_second": {"r²SCAN+rVV10": 8.8, "HSE06-D3(BJ)": 8.3, "rev-vdW-DF2": 9.0, "RPBE": 9.1}, "spread_in_decades": 0.7}, {"celsius": 600, "log10_per_second": {"r²SCAN+rVV10": 9.7, "HSE06-D3(BJ)": 9.3, "rev-vdW-DF2": 9.8, "RPBE": 9.9}, "spread_in_decades": 0.5}, {"celsius": 800, "log10_per_second": {"r²SCAN+rVV10": 10.2, "HSE06-D3(BJ)": 9.9, "rev-vdW-DF2": 10.4, "RPBE": 10.5}, "spread_in_decades": 0.5}, {"celsius": 1000, "log10_per_second": {"r²SCAN+rVV10": 10.6, "HSE06-D3(BJ)": 10.4, "rev-vdW-DF2": 10.7, "RPBE": null}, "spread_in_decades": 0.3}]}, {"of": "Backwards from the path's end over the saddle.", "rates": [{"celsius": 400, "log10_per_second": {"r²SCAN+rVV10": -2.2, "HSE06-D3(BJ)": -1.9, "rev-vdW-DF2": -1.4, "RPBE": -1.4}, "spread_in_decades": 0.8}, {"celsius": 600, "log10_per_second": {"r²SCAN+rVV10": 1.3, "HSE06-D3(BJ)": 1.6, "rev-vdW-DF2": 1.9, "RPBE": 2.0}, "spread_in_decades": 0.6}, {"celsius": 800, "log10_per_second": {"r²SCAN+rVV10": 3.5, "HSE06-D3(BJ)": 3.7, "rev-vdW-DF2": 4.0, "RPBE": 4.1}, "spread_in_decades": 0.5}, {"celsius": 1000, "log10_per_second": {"r²SCAN+rVV10": 5.1, "HSE06-D3(BJ)": 5.2, "rev-vdW-DF2": 5.5, "RPBE": 5.5}, "spread_in_decades": 0.4}]}]}, "notes": ["HSE06-D3(BJ)'s values are less sure, since the program warned of the surface before the step, the path's start, the saddle and the path's end (dispersion reference change)."], "states": {"about": "All of these are r²SCAN+rVV10's, unless a key names another method. An atom's number is its place in the cell, and a bonded neighbour is any atom within about 1.3 times the sum of the covalent radii, which at a saddle can be a mere contact. Energies count from the surface before the step, with any arriving gas far away. An imaginary wavenumber is from DFT's curvature along a direction that the optimiser's model gave, so its size is a lower limit. Stiff vibrations are the harmonic ones above 1300 cm⁻¹, of the atoms around the reacting bonds alone. Bader's charges are left out where their basins were doubtful, and on a slab with covalent bonds between like atoms, where their signs can mislead. Löwdin's are on another scale, and are too positive by the electrons that their orbitals miss, as their mean shows. A slab's gap and edges are those of the whole thin slab at its k-points, surface states and underside included, so they aren't the material's own. Those points omit Γ, so they can overstate even the slab's gap, and serve only to compare states. Where a molecule has no bound empty level, its LUMO is a state of its box. The dipole is the whole cell's, and is positive where its positive end is on top.", "in_order": [{"state": "the surface before the step", "is": "a minimum", "bonded_neighbours_Å": {"Si11": "Si23 2.32, Si27 2.33, Si12 2.34", "Si12": "Si11 2.34, Si28 2.39, Si24 2.39"}, "loewdin_charges_e": {"Si11": 0.24, "Si12": -0.13, "mean of all atoms": 0.04}, "gap_eV": {"r²SCAN+rVV10": 0.59, "HSE06-D3(BJ)": 0.97}, "band_edges_from_the_vacuum_eV": {"r²SCAN+rVV10": {"highest_filled": -5.33, "lowest_empty": -4.74}, "HSE06-D3(BJ)": {"highest_filled": -5.49, "lowest_empty": -4.53}}, "dipole_e_Å": -0.3}, {"state": "the arriving gas", "is": "a molecule of AsH₃", "lengths_Å": {"As145–H146": 1.52}, "stiff_vibrations_per_cm": [2189, 2204, 2204], "bonded_neighbours_Å": {"As145": "H148 1.52, H147 1.52, H146 1.52", "H146": "As145 1.52"}, "loewdin_charges_e": {"As145": 0.09, "H146": 0.03, "mean of all atoms": 0.04}, "homo_lumo_gap_eV": {"r²SCAN+rVV10": 6.79, "HSE06-D3(BJ)": 6.85}}, {"state": "the path's start", "is": "a minimum", "energy_eV": -0.99, "lengths_Å": {"As145–Si11": 2.42, "H146–Si12": 4.31, "As145–H146": 1.5}, "stiff_vibrations_per_cm": [2137, 2261, 2280], "bonded_neighbours_Å": {"Si11": "Si23 2.36, Si27 2.36, Si12 2.42, As145 2.42", "Si12": "Si28 2.40, Si24 2.40, Si11 2.42", "As145": "H147 1.50, H146 1.50, H148 1.51, Si11 2.42", "H146": "As145 1.50"}, "loewdin_charges_e": {"Si11": 0.12, "Si12": -0.19, "As145": 0.44, "H146": 0.07, "mean of all atoms": 0.04}, "gap_eV": {"r²SCAN+rVV10": 0.62, "HSE06-D3(BJ)": 0.99}, "dipole_e_Å": 0.2}, {"state": "the saddle", "is": "a saddle", "energy_eV": -0.41, "lengths_Å": {"As145–Si11": 2.4, "H146–Si12": 2.14, "As145–H146": 1.64}, "angles_deg": {"H146–As145–Si11": 86, "As145–H146–Si12": 114}, "imaginary_wavenumber_per_cm": 848, "stiff_vibrations_per_cm": [1483, 2104, 2244], "bonded_neighbours_Å": {"Si11": "Si23 2.34, Si27 2.34, Si12 2.42, As145 2.40", "Si12": "Si28 2.38, Si24 2.38, Si11 2.42", "As145": "H147 1.50, H148 1.52, H146 1.64, Si11 2.40", "H146": "As145 1.64"}, "loewdin_charges_e": {"Si11": 0.1, "Si12": -0.15, "As145": 0.3, "H146": 0.06, "mean of all atoms": 0.04}, "gap_eV": {"r²SCAN+rVV10": 0.63, "HSE06-D3(BJ)": 1.0}, "dipole_e_Å": 0.13}, {"state": "the path's end", "is": "a minimum", "energy_eV": -2.5, "lengths_Å": {"As145–Si11": 2.38, "H146–Si12": 1.49, "As145–H146": 3.88}, "stiff_vibrations_per_cm": [2123, 2148, 2164], "bonded_neighbours_Å": {"Si11": "Si23 2.36, Si27 2.36, Si12 2.41, As145 2.38", "Si12": "H146 1.49, Si28 2.36, Si24 2.36, Si11 2.41", "As145": "H147 1.52, H148 1.52, Si11 2.38", "H146": "Si12 1.49"}, "loewdin_charges_e": {"Si11": 0.11, "Si12": 0.17, "As145": 0.03, "H146": -0.04, "mean of all atoms": 0.04}, "gap_eV": {"r²SCAN+rVV10": 0.65, "HSE06-D3(BJ)": 1.03}, "dipole_e_Å": -0.24}]}, "structures": {"about": "Positions in Å of the reacting groups and the atoms that hold them, with the vacuum along +z. The slab is periodic in its plane, so two bonded atoms may be printed a cell apart. The minima and saddles are r²SCAN+rVV10's.", "the path's start": "Si11 8.55 7.69 14.75; Si12 10.91 7.68 15.32; Si23 7.81 5.67 13.77; Si24 11.42 5.89 13.82; Si27 7.82 9.70 13.76; Si28 11.41 9.48 13.82; As145 7.34 7.72 16.84; H146 7.56 6.59 17.81; H147 7.54 8.90 17.73; H148 5.84 7.70 16.70", "the saddle": "Si11 8.44 7.68 14.77; Si12 10.83 7.68 15.17; Si23 7.79 5.66 13.78; Si24 11.43 5.84 13.79; Si27 7.80 9.71 13.79; Si28 11.43 9.53 13.80; As145 8.35 7.59 17.17; H146 9.96 7.32 17.10; H147 8.33 9.01 17.66; H148 7.26 6.97 18.02", "the path's end": "Si11 8.32 7.68 14.98; Si12 10.73 7.68 15.00; Si23 7.80 5.71 13.80; Si24 11.43 5.79 13.75; Si27 7.80 9.66 13.79; Si28 11.42 9.57 13.76; As145 7.52 7.55 17.22; H146 11.30 7.68 16.37; H147 7.58 9.07 17.38; H148 6.08 7.61 16.72"}, "run_times": ["relaxations with the learned potential PET-MAD and D3(BJ) (144 atoms): 27 s on 8 vCPUs (Intel Xeon).", "r²SCAN+rVV10 relaxation in our DFT code, with the learned potential PET-MAD choosing the steps, 4 runs (144 to 148 atoms): 50 to 113 s each on 16 vCPUs (AMD EPYC).", "r²SCAN+rVV10 single point in our DFT code, with a search for lower electronic states, 7 runs (144 to 148 atoms): 134 to 193 s each on 16 vCPUs (AMD EPYC).", "search for the step's paths with the learned potential PET-MAD and D3(BJ), 2 runs (148 to 162 atoms): 2,748 to 3,338 s each on 16 vCPUs (AMD EPYC).", "r²SCAN+rVV10 relaxation of a molecule in our DFT code, with the learned potential PET-MAD choosing the steps (4 atoms): 14 s on 8 vCPUs (AMD EPYC).", "r²SCAN+rVV10 single point of a molecule in our DFT code, with a search for lower electronic states (4 atoms): 15 s on 8 vCPUs (AMD EPYC).", "r²SCAN+rVV10 search for saddles and their ends in our DFT code, with the learned potential PET-MAD choosing the steps (148 atoms): 813 s on 16 vCPUs (AMD EPYC).", "rev-vdW-DF2 single point of a molecule in our DFT code, with a search for lower electronic states (4 atoms): 11 s on 8 vCPUs (AMD EPYC).", "RPBE single point of a molecule in our DFT code, with a search for lower electronic states (4 atoms): 7 s on 8 vCPUs (AMD EPYC).", "HSE06-D3(BJ) single point of a molecule in our DFT code, with a search for lower electronic states (4 atoms): 12 s on 8 vCPUs (AMD EPYC).", "rev-vdW-DF2 single point in our DFT code, with a search for lower electronic states (144 atoms): 53 s on 16 vCPUs (AMD EPYC).", "RPBE single point in our DFT code, with a search for lower electronic states (144 atoms): 45 s on 16 vCPUs (AMD EPYC).", "HSE06-D3(BJ) single point in our DFT code, with a search for lower electronic states (144 atoms): 19 s on one H200.", "rev-vdW-DF2 single points on 3 structures in our DFT code, with a search for lower electronic states (148 atoms): 390 s on 16 vCPUs (Intel Xeon).", "RPBE single points on 3 structures in our DFT code, with a search for lower electronic states (148 atoms): 191 s on 16 vCPUs (AMD EPYC).", "HSE06-D3(BJ) single points on 3 structures in our DFT code, with a search for lower electronic states (148 atoms): 56 s on one H200.", "r²SCAN+rVV10 force constants by finite differences in our DFT code, 4 runs (144 to 148 atoms): 432 to 635 s each on 16 vCPUs (AMD EPYC).", "r²SCAN+rVV10 force constants by finite differences in our DFT code (4 atoms): 38 s on 8 vCPUs (AMD EPYC)."]}